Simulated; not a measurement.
{"formula": "FeP3O9", "space_group": "Cc", "property": "surface energy and band edges", "of": {"face": "(1 1 0)", "terminations": ["half a plane of O, with O at 0.36 Å and 2 O at 0.44 Å beneath it as cut", "half a plane of O, with Fe at 0.13 Å beneath it as cut"]}, "method": {"name": "r²SCAN+U (U = 2.5 eV on Fe) on a slab", "program": "dft"}, "notes": ["The cut leaves half of one plane on each side, and a face that ends in a whole plane can have very different values.", "The cut breaks 4.8 Fe–O (1.99 to 2.01 Å) and 3.9 P–O (1.58 to 1.60 Å) bonds per nm², for the two new faces together.", "The slab's two sides differ, so its energy and stress are their means, and any pair of numbers is in the order of the terminations.", "With a U, the d or f electrons at a face may have several states, and no other was sought.", "The slab is bare and stoichiometric. A learned potential (PET-OMat) chose its cut.", "The remaining notes are on the crystal's structure and ground state.", "In our tests on oxides, the gap in r²SCAN with a U missed measured ones by 0.5 eV on average, and was about as often too wide as too narrow.", "r²SCAN+U can choose the wrong magnetic order, or give one to a crystal that really has none."], "caution": "Some of these results are doubtful; see the notes after them.", "values": {"mean_surface_energy_J_per_m2": null, "ionisation_energy_eV": null, "electron_affinity_eV": null}, "structure": {"cell": {"a": 13.205, "b": 19.171, "c": 9.456, "beta": 126.96}, "sites": [["Fe", "4a", 0, 0.0786, 0], ["Fe", "4a", 0.0022, 0.4108, 0.0027], ["Fe", "4a", 0.4811, 0.2564, 0.9662], ["P", "4a", 0.1295, 0.1949, 0.3043], ["P", "4a", 0.131, 0.1365, 0.8134], ["P", "4a", 0.1442, 0.4728, 0.8358], ["P", "4a", 0.2245, 0.3552, 0.708], ["P", "4a", 0.2522, 0.3136, 0.256], ["P", "4a", 0.266, 0.0206, 0.7769], ["P", "4a", 0.3479, 0.1379, 0.6556], ["P", "4a", 0.352, 0.1989, 0.1529], ["P", "4a", 0.3627, 0.469, 0.6765], ["O", "4a", 0.0184, 0.2132, 0.3006], ["O", "4a", 0.0314, 0.1084, 0.8261], ["O", "4a", 0.0477, 0.4644, 0.8683], ["O", "4a", 0.0883, 0.1688, 0.6427], ["O", "4a", 0.1004, 0.1622, 0.1405], ["O", "4a", 0.1265, 0.4691, 0.2187], ["O", "4a", 0.1294, 0.3073, 0.565], ["O", "4a", 0.1329, 0.3365, 0.0843], ["O", "4a", 0.1511, 0.0141, 0.1232], ["O", "4a", 0.1523, 0.401, 0.761], ["O", "4a", 0.2168, 0.1435, 0.4647], ["O", "4a", 0.2163, 0.1912, 0.9675], ["O", "4a", 0.2209, 0.26, 0.3548], ["O", "4a", 0.232, 0.0772, 0.8652], ["O", "4a", 0.2622, 0.4079, 0.6158], ["O", "4a", 0.2813, 0.4763, 0.021], ["O", "4a", 0.3329, 0.0625, 0.709], ["O", "4a", 0.3348, 0.2712, 0.2159], ["O", "4a", 0.3383, 0.3672, 0.3875], ["O", "4a", 0.3399, 0.3254, 0.8723], ["O", "4a", 0.3546, 0.1903, 0.7773], ["O", "4a", 0.3654, 0.0225, 0.4297], ["O", "4a", 0.3743, 0.1428, 0.2775], ["O", "4a", 0.3958, 0.5013, 0.3451], ["O", "4a", 0.4514, 0.21, 0.1268], ["O", "4a", 0.4544, 0.1377, 0.6417], ["O", "4a", 0.4718, 0.4462, 0.6792]], "relaxed_in": "r²SCAN+U (U = 2.5 eV on Fe)", "starting_structure": "a measured one from the Crystallography Open Database", "slab": {"atoms": 234, "thickness_A": 27.7, "surface_cell": {"a": 9.46, "b": 11.64, "gamma": 70.1}}}, "ground_state": {"method": "r²SCAN+U", "program": "dft", "energy_above_hull_meV_per_atom": 0, "magnetic_order": "antiferromagnetic"}, "notes_on_the_results": {"notes": ["As cut, the slab has an electric field inside, from a polar cut or from charge that passes between its sides, and it wasn't relaxed. Another termination of this face needn't have one. Such a field tilts a slab's levels, and makes its energy depend on its thickness. So its figures are unreliable, and none is given as a value."], "on_the_method": {"known_error": "None applies, since it gives no value."}}, "run_times": {"this_property": ["The learned potential PET-OMat, first guess at the structure, which DFT may not use (78 atoms): 33 s on 4 vCPUs (AMD EPYC).", "The learned potential PET-OMat, screening and relaxations of candidate slabs, 10 runs: from 10 s (at most 96 atoms) to 22 min (at most 200 atoms, 10 faces) on 16 vCPUs, summing to 55 min.", "r²SCAN+U single point, 12 runs (spin-polarised): from 7.2 min (78 atoms, 240 k-points) to 75 min (234 atoms, 36 k-points, cell with vacuum) on 32 vCPUs, summing to 7.3 h.", "r²SCAN+U single point, 16 runs (spin-polarised): from 44 s (78 atoms, 12 k-points) to 37 min (156 atoms, 25 k-points, cell with vacuum) on 16 vCPUs (AMD EPYC), summing to 2.6 h.", "r²SCAN+U single point (78 atoms, 216 k-points, spin-polarised): 14 min on 16 vCPUs (Intel Xeon).", "r²SCAN+U single point (78 atoms, 240 k-points, spin-polarised): 21 s on one H100 GPU.", "r²SCAN+U single point, 2 runs (spin-polarised): 5.2 min (78 atoms, 252 k-points) and 28 min (156 atoms, 36 k-points, cell with vacuum) on 32 vCPUs (AMD EPYC).", "r²SCAN+U relaxation in a fixed cell (156 atoms, 4 k-points, spin-polarised, cell with vacuum, 8 steps): 8.0 min on 16 vCPUs (AMD EPYC).", "r²SCAN+U relaxation in a fixed cell (156 atoms, 16 k-points, spin-polarised, cell with vacuum, 9 steps): 17 min on 32 vCPUs (AMD EPYC).", "r²SCAN+U relaxation in a fixed cell, 4 runs (spin-polarised, cell with vacuum): from 15 min (234 atoms, 9 k-points, 11 steps) to 83 min (234 atoms, 16 k-points, 19 steps) on 32 vCPUs (AMD EPYC), summing to 2.8 h.", "r²SCAN+U relaxation in a fixed cell, 2 runs (156 atoms, 4 k-points, spin-polarised, cell with vacuum): 14 min (14 steps) and 16 min (25 steps) on 16 vCPUs (AMD EPYC).", "r²SCAN+U single point with band energies, 2 runs (234 atoms, bands at 14 k-points, spin-polarised, cell with vacuum): 32 min (25 k-points) and 55 min (36 k-points) on 32 vCPUs.", "r²SCAN+U single point with band energies, 3 runs (spin-polarised): from 28 s (78 atoms, 6 k-points, bands at 1 k-point) to 18 min (234 atoms, 9 k-points, bands at 14 k-points, cell with vacuum) on 16 vCPUs (AMD EPYC), summing to 20 min.", "HSE06 single point, 2 runs (spin-polarised): 82 s (78 atoms, 6 k-points) and 18 min (156 atoms, 4 k-points, cell with vacuum) on 32 vCPUs.", "HSE06 single point (156 atoms, 4 k-points, spin-polarised, cell with vacuum): 16 min on 16 vCPUs (AMD EPYC).", "Together these used 487 vCPU-hours and 21 s of an H100.", "These runs were for 9 cuts of its faces together."]}}